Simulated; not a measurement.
{"formula": "Sc4FeZn", "space_group": "C2/c", "property": "electric field gradients and quadrupole couplings", "method": {"name": "r²SCAN", "program": "dft", "known_error": "In our tests on 74 crystals, none a known magnet or with a U, 83 quadrupole couplings lay typically 10% from the measured ones, but small ones can be far off, and in four salts with nearly degenerate d orbitals Fe's Mössbauer splittings were mostly 1.6 to 3 times too large."}, "notes": ["The gradients are for atoms at rest. Vzz is the tensor's principal value of largest size. A coupling is the size of eQVzz/h, for the isotope's tabulated quadrupole moment Q (Stone, IAEA, INDC(NDS)-0833, 2021). A site's number counts its element's sites in the structure's order.", "The gradients are those of the magnetic state, whose order, uneven filling of the orbitals or slight distortion can give a site a gradient or an asymmetry that the structure's symmetry forbids. Where it makes a site's atoms differ, the largest is given. An NQR line leaves out the hyperfine field of that order, which would split it.", "The remaining notes are on the crystal's structure and ground state.", "r²SCAN puts the magnetic metals Cr, Fe and Co too low in energy beside many of their compounds, so one that has been made can seem unstable, most of all where that element is among its competing phases.", "r²SCAN can give a metal moments that are too large, or that the real one lacks, and can choose the wrong order."], "caution": "Some of these results are doubtful; see the notes after them.", "structure": {"cell": {"a": 7.939, "b": 11.758, "c": 5.532, "beta": 107.2}, "sites": [["Sc", "8f", 0.1039, 0.1752, 0.0463], ["Sc", "8f", 0.2128, 0.4207, 0.39], ["Fe", "4e", 0, 0.0015, 0.25], ["Zn", "4e", 0, 0.6266, 0.25]], "relaxed_in": "r²SCAN", "starting_structure": "a calculated one from the Alexandria database"}, "values": {"sites": {"Sc1": {"Vzz_1e21_V_per_m2": 1.31, "asymmetry": 0.88, "Vzz_axis": "at 66° to its shortest bond (to Fe)", "isotope": "45Sc", "quadrupole_coupling_size_MHz": 6.99, "highest_NQR_line_MHz": 1.37}, "Sc2": {"Vzz_1e21_V_per_m2": 1.97, "asymmetry": 0.64, "Vzz_axis": "towards a neighbouring Zn", "isotope": "45Sc", "quadrupole_coupling_size_MHz": 10.5, "highest_NQR_line_MHz": 2.14}, "Fe": {"Vzz_1e21_V_per_m2": -4.24, "asymmetry": 0.06}, "Zn": {"Vzz_1e21_V_per_m2": -2.31, "asymmetry": 0.21, "isotope": "67Zn", "quadrupole_coupling_size_MHz": 6.82, "highest_NQR_line_MHz": 2.03}}}, "ground_state": {"method": "r²SCAN", "program": "dft", "energy_above_hull_meV_per_atom": 96, "magnetic_order": "antiferromagnetic"}, "notes_on_the_results": {"notes": ["At Fe and Zn, a coarser mesh of k-points may change the gradient by up to a quarter, or by 0.04 × 10²¹ V/m² where it is small.", "Where the asymmetry is near 1, Vzz's sign and axis say little."]}, "run_times": {"this_property": ["r²SCAN single point with electric field gradients, 2 runs (24 atoms, spin-polarised): 3.2 min (384 k-points) and 3.5 min (216 k-points) on 16 vCPUs (AMD EPYC)."]}}